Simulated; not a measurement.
{"property": "capture of carriers at a defect's level", "host": "crystalline InGaZnO₄, with Ga and Zn ordered in rows", "formula": "InGaZnO4", "space_group": "P2/m", "defect": "Mn on a site of Ga", "symbol": "Mn_Ga", "level": "(0/-1)", "series": ["Capture at the levels of Mn_Ga in crystalline InGaZnO₄, with Ga and Zn ordered in rows", "Capture at the (0/-1) level of Mn_Ga in crystalline InGaZnO₄, with Ga and Zn ordered in rows, alone and with a neighbouring defect", "Capture at the (0/-1) level of defects on a site of Ga in crystalline InGaZnO₄, with Ga and Zn ordered in rows", "Capture at the (0/-1) level of Mn on a cation's site, in several hosts"], "method": "Every value is calculated by DFT, and not measured, in our plane-wave PAW DFT code. Each is under its method's name: the screened hybrid HSE06; DD-r²SCAN, which is r²SCAN with a share of 1/ε∞ = 0.247 of unscreened exact exchange; the middle-range hybrid HISS; or plain r²SCAN, whose gap is too narrow. The cell has 168 sites, on r²SCAN's lattice, with one mean-value k-point and smooth cutoffs centred on 510 eV (HSE06 and HISS) and 540 eV (DD-r²SCAN and r²SCAN). Each charge's start came from a search of many sites, shapes and spins in r²SCAN and HSE06. HSE06 relaxed those starts. To find two states that a downhill path joins, one charge's structure is then given the other charge and relaxed. Each method relaxed both states at those spins, and followed each along the line through the minima, with closed shells kept unpolarised. Lower electronic states were searched for at both minima's structures, and not at the other points. The points take a looser SCF tolerance than the default, which moved a test's energy by under 0.2 meV. Where the carrier leaves its orbital on the defect, the difference of the two curves is extended as a straight line. Levels have Kumagai and Oba's correction (Phys. Rev. B 89, 195205), and count from that method's own band edges. The ions beyond the cell are added, as a second vibration that a point charge displaces, to the relaxation energies, Huang–Rhys factors, light, barriers and cross-sections. Cross-sections follow Alkauskas, Yan and Van de Walle (Phys. Rev. B 90, 075202), on each method's anharmonic curves. All take HSE06's electron–phonon coupling with the bands within 26 meV of the edge, uncorrected for the cell's charge, and a point charge's Sommerfeld factor at HSE06's harmonic mean mass. That analysis is by our own code. There is no spin–orbit coupling, dispersion term, vibrational entropy or narrowing of the gap by vibrations.", "lab_check": {"result": "This kind missed most of the marks that were set before it was compared with measurements. Only its levels passed. The figures are HSE06's, mostly for Si, Ge and GaN, and no gate oxide or silicon nitride was checked.", "levels": "Passed in HSE06 and DD-r²SCAN, and missed in the other two. 55 of 57 were found, and missed by 0.13 eV on average (10% of the gap), and by up to 0.67. DD-r²SCAN's missed by 0.13, HISS's by 0.18 and r²SCAN's by 0.28. Differences within a host missed by 0.14 eV, which is 90% of their mean size, though those over 0.2 eV had the right sign in 93% of pairs. The only three in oxides (Ga₂O₃ and ZnO) were all about 0.4 eV too shallow (34 to 71% of their depth). HSE06's gaps of GaN and AlN are 8% too narrow, and the other hybrids' 5 to 16% too wide. Oxides' gaps may be further off.", "relaxation_energies": "Missed. 20 were too large by 0.17 eV on average (53% of the measured mean), as an offset and not a factor, and the other hybrids' were larger still. In GaN about 0.07 eV of that comes from how the measured ones are defined. Changes within a host were good to 28%, and those over 0.1 eV had the right sign in 96% of pairs. Ten phonon energies were 37% too low, largely as they leave out the ions beyond the cell.", "light": "Missed. All 16 energies were too low, by 0.45 eV on average (17%; DD-r²SCAN's missed by 12% and HISS's by 11%) and by up to 1.3 in ZnO, though changes over 0.2 eV within a host all had the right sign. Ten widths in GaN were within 11% on average, but their order was unreliable.", "cross_sections": "Missed badly. 30 of 44 got a value. The 16 that release under three times their relaxation energy were off by a median factor of 10, and by up to 10⁵. The other 14 were off by a median factor of about 6,000, and by up to 10¹⁰ or more, nearly all too low, as were all 7 at attractive centres.", "barriers": "Missed. The cross-sections' own had a value for only 11, which missed by 0.02 eV on average, or as much as their size. Of the 16 classical barriers on the curves, 8 were under 0.1 eV, and the rest were 0.12 to 2.3 eV. So a high barrier or a small cross-section here doesn't show that the real capture is slow."}, "known_error": "A random sample, of 69 levels of 25 defects, was repeated in HSE06 in a cell about twice as large, at one k-point. In gaps over 2 eV the levels moved by 0.3% of the gap on average, the relaxation energies by 1.5% of their mean and the barriers by 5% of theirs. In narrower gaps those were 1.3%, 7% and 27%, the last mostly in a few cases. Cross-sections typically moved under twofold, but at worst by over 10⁵ (in Ge). By the later, fuller set of those repeats, about one in nine distances between the minima, and one in seven Huang–Rhys factors, moved by 10% or more. Searching 26 crossings in all coordinates changed their barriers by about 20% of their mean, and lowered 5 by over 0.1 eV. In a small cell, VASP's HSE06 repeated 172 sums of the two relaxation energies to 0.3% of their mean in the wider gaps, and to 0.5% in the narrower. In one more it ended in another electronic state, and was 55% higher. A barrier that rests on an extended curve is rough. Searching 47 defects again, with three times the random moves, found a state that was over 0.1 eV lower at 5 of their 154 stable charges (3%), all in oxides.", "definitions": "Q is the mass-weighted distance along the straight line from the higher charge's minimum (x = 0) to the lower's (x = 1). A charge's relaxation energy is its energy at the other's structure above its own minimum. Its phonon energy is from the cell's curvature along Q about that minimum, and its Huang–Rhys factor counts the phonons in its relaxation. A barrier on the curves is the least classical energy at which the two states meet, with the carrier at its band's edge. Tunnelling or a crossing off the line can make a real activation energy far lower, and a repulsive centre's field adds to it. Marcus's is (released − λ)²/4λ, for the mean relaxation energy λ, where the two are within twofold. A capture is inverted if it releases more than the final charge's relaxation energy. Light's energies are vertical ones, between the level and that band's edge. They're given where they lie in the gap and both charges keep the carrier on the defect, and don't show that it glows. A width is at half height, for a Gaussian. It takes one vibration along the line for all those in the cell, and so is narrower than they would give wherever soft and stiff ones both take part. A cross-section is for direct capture by many phonons alone, into one final structure, and is the coefficient over √(3kT/m), with the density-of-states mass. It leaves out capture through excited or hydrogen-like states, other vibrations, Auger capture and light, so a real one can be far larger. The carrier is taken to be in its band, though many oxides trap holes by themselves. A host's atom between the sites, with an empty site beside it, has sometimes just swung aside by about 1 Å, with its bonds whole. A small v is a vacancy.", "notes_with_values_in_HSE06_unless_they_name_another_method": ["Some of these results are doubtful; see the notes after them."], "band_gap_eV": {"HSE06": 3.02, "DD-r²SCAN": 4.08, "HISS": 4.04, "r²SCAN": 1.79}, "level_above_valence_band_eV": {"HSE06": 2.89, "DD-r²SCAN": 3.24, "HISS": 3.16, "r²SCAN": 2.33}, "distance_between_the_minima_u½Å": {"HSE06": 2.64, "DD-r²SCAN": 2.67, "HISS": 2.73, "r²SCAN": 2.51}, "longest_move_of_an_atom_Å": {"HSE06": 0.26, "DD-r²SCAN": 0.25, "HISS": 0.26, "r²SCAN": 0.24}, "part_of_each_relaxation_energy_from_ions_beyond_the_cell_eV": 0.26, "states": [{"charge": 0, "net_spin_μB": 4, "structure_in_HSE06": "One Mn lies on a 5-fold site of Ga, with 5 O at 1.90 to 1.97 Å.", "relaxation_energy_eV": {"HSE06": 1.44, "DD-r²SCAN": 1.5, "HISS": 1.61, "r²SCAN": 1.24}, "phonon_energy_meV": {"HSE06": 43, "DD-r²SCAN": 43, "HISS": 44, "r²SCAN": 41}, "Huang_Rhys_factor": {"HSE06": 31.0, "DD-r²SCAN": 32.0, "HISS": 34.0, "r²SCAN": 28.0}}, {"charge": -1, "net_spin_μB": 5, "structure_in_HSE06": "One Mn lies on a 5-fold site of Ga, with 5 O at 2.06 to 2.27 Å.", "relaxation_is_a_rough_one_from_an_extended_curve_in": "HSE06 and r²SCAN", "relaxation_energy_eV": {"HSE06": 1.41, "DD-r²SCAN": 1.51, "HISS": 1.61, "r²SCAN": 0.91}, "phonon_energy_meV": {"HSE06": 35, "DD-r²SCAN": 36, "HISS": 36, "r²SCAN": 33}, "Huang_Rhys_factor": {"HSE06": 37.0, "DD-r²SCAN": 39.0, "HISS": 41.0, "r²SCAN": 23.0}}], "electron_capture": {"reaction": "Mn_Ga(0) + e⁻ → Mn_Ga(-1)", "centre": "neutral", "energy_released_eV": {"HSE06": 0.13, "DD-r²SCAN": 0.84, "HISS": 0.89, "r²SCAN": -0.54}, "barrier_on_the_curves_eV": {"DD-r²SCAN": 0.08, "HISS": 0.08}, "Marcus's_barrier_eV": {"HSE06": 0.29, "DD-r²SCAN": 0.07, "HISS": 0.08, "r²SCAN": 0.6}, "absorbed_light_that_frees_the_carrier_eV": {"HSE06": 1.58, "DD-r²SCAN": 2.34, "HISS": 2.49, "r²SCAN": 0.7}, "direct_multiphonon_cross_section_at_300_K_cm²": {"HSE06": 2.7e-20, "DD-r²SCAN": 1.8e-16, "HISS": 1.4e-16, "r²SCAN": "under 1e-24"}, "its_range_among_the_hybrids_in_decades": 3.8, "in_HSE06": {"coupling_eV_per_u½Å": 0.021, "coupling_taken_at": "Mn_Ga(-1)", "Sommerfeld_factor_at_300_K": 1.0, "coefficient_at_300_K_cm³_per_s": 6.2e-13, "cross_section_cm²": {"150 K": 4.5e-23, "450 K": 4.7e-19}, "its_activation_energy_near_300_K_eV": 0.21}}, "hole_capture": {"reaction": "Mn_Ga(-1) + h⁺ → Mn_Ga(0)", "centre": "attractive", "energy_released_eV": {"HSE06": 2.89, "DD-r²SCAN": 3.24, "HISS": 3.16, "r²SCAN": 2.33}, "barrier_rests_on_an_extended_curve_in": "HSE06 and r²SCAN", "Marcus's_barrier_eV": {"HSE06": 0.37, "DD-r²SCAN": 0.5, "HISS": 0.37, "r²SCAN": 0.37}, "emitted_light_eV": {"HSE06": 1.44, "DD-r²SCAN": 1.74, "HISS": 1.55, "r²SCAN": 1.09}, "its_width_at_0_K_eV": {"HSE06": 0.55, "DD-r²SCAN": 0.56, "HISS": 0.59, "r²SCAN": 0.52}, "doubts_on_the_cross_section": "An attractive centre often captures much faster through its hydrogen-like states.", "direct_multiphonon_cross_section_at_300_K_cm²": {"HSE06": 1.9e-20, "DD-r²SCAN": 1.6e-22, "HISS": 8.7e-21, "r²SCAN": 6.2e-19}, "its_range_among_the_hybrids_in_decades": 2.1, "in_HSE06": {"coupling_eV_per_u½Å": 0.0046, "coupling_taken_at": "Mn_Ga(-1)", "Sommerfeld_factor_at_300_K": 18.0, "coefficient_at_300_K_cm³_per_s": 1.6e-13, "cross_section_cm²": {"150 K": 2.3e-21, "450 K": 1.4e-19}, "its_activation_energy_near_300_K_eV": 0.12}}, "agreement_between_methods": {"the_level_lies": {"in the gap's upper half": "HSE06, DD-r²SCAN and HISS", "outside the gap": "r²SCAN"}, "the_lower_barrier_on_the_curves_is": {"the electron's": "HSE06, DD-r²SCAN and HISS", "the hole's": "r²SCAN"}, "the_electron's_capture_is": {"not inverted": "HSE06, DD-r²SCAN, HISS and r²SCAN"}, "the_hole's_capture_is": {"inverted": "HSE06, DD-r²SCAN, HISS and r²SCAN"}, "range_of_λ_among_the_hybrids_as_percent_of_its_mean": 12}, "atoms_in_HSE06": {"orbital_that_takes_the_carrier": "By Löwdin's projections at x = 0.5 and one k-point, which can make like atoms differ, it has 54% on Mn1 (mostly d), 12% on O1 (mostly p) and 12% on O3 (mostly p), and 1% on the half of the atoms that is furthest from the defect.", "bonds_and_near_distances_that_change_most_Å_from_0_to_-1": ["O3–Mn1 1.967 → 2.272", "O1–Mn1 1.901 → 2.075", "O4–Mn1 1.972 → 2.070", "Zn1–O4 2.291 → 2.194", "In1–O1 2.249 → 2.152", "O5–Mn1 1.973 → 2.069"], "columns": "atom | place at x = 0, in Å from the defect's middle | move to x = 1, in Å | moments at x = 0 and 1, in μB | Bader charges likewise", "nearest_atoms": ["Mn1 | 0.00 0.00 0.00 | -0.01 0.00 0.05 | 3.67 4.54 | 1.84 1.50", "O1 | 0.01 0.01 1.90 | -0.01 0.00 0.22 | 0.02 0.06 | -1.29 -1.34", "O2 | 1.69 0.98 -0.26 | 0.06 0.03 -0.09 | 0.08 0.07 | -1.32 -1.35", "O3 | 0.04 0.02 -1.97 | 0.01 0.01 -0.26 | -0.01 0.04 | -1.29 -1.36", "O4 | 0.06 -1.97 -0.16 | 0.00 -0.09 -0.08 | 0.07 0.07 | -1.33 -1.36", "O5 | -1.67 1.04 -0.16 | -0.08 0.04 -0.07 | 0.07 0.07 | -1.33 -1.36", "Zn1 | -0.02 -1.95 -2.45 | 0.02 0.02 0.02 | 0.01 0.01 | 1.36 1.36", "In1 | 0.00 -1.91 3.09 | 0.00 0.01 0.06 | 0.01 0.01 | 1.98 1.97"]}, "curves_in_HSE06": {"columns": "x | Q in u½Å | the cell's energy in eV above its own minimum, of Mn_Ga(0) | of Mn_Ga(-1). Brackets mark a point that the curve leaves out, as one charge's electrons are changing their state there or before it, and a dash one that wasn't obtained.", "points": ["-1.11 | -2.94 | 2.641 | (3.599)", "-0.86 | -2.26 | 1.434 | (2.402)", "-0.59 | -1.56 | 0.630 | (1.608)", "-0.32 | -0.84 | 0.169 | (1.156)", "0.00 | 0.00 | 0.000 | (0.993)", "0.25 | 0.66 | 0.089 | 0.628", "0.50 | 1.32 | 0.334 | 0.270", "0.75 | 1.98 | 0.706 | 0.065", "1.00 | 2.64 | 1.181 | 0.000", "1.36 | 3.60 | 2.006 | 0.127", "1.80 | 4.75 | (3.096) | 0.580", "2.26 | 5.98 | (4.061) | 1.381", "2.77 | 7.32 | – | 2.585"]}, "host_crystal": {"primitive_cell_Å": ["6.6346 0.0248 0.0275", "-1.6479 2.8543 0.0000", "1.6985 0.9806 8.6074"], "supercell_matrix": [[-2, -3, 1], [0, 3, -1], [-1, -3, -1]], "nearest_image_Å": 13.2, "means_over_directions_in_r²SCAN": {"optical_permittivity": 4.05, "static_permittivity": 11.9, "mean_longitudinal_optical_phonon_meV": 70}, "masses_of_one_band_and_valley_in_HSE06": {"electron": {"density_of_states": 0.25, "harmonic_mean": 0.25}, "hole": {"density_of_states": 2.1, "harmonic_mean": 1.7}}}, "notes_on_the_results": {"notes_with_values_in_HSE06_unless_they_name_another_method": ["In r²SCAN the level lies outside the gap, so one of the two charges would give up its carrier to a band."]}, "run_times": ["HSE06 relaxation and search for lower electronic states in our DFT code, 3 runs (168 atoms): 30 to 43 s each on one H200.", "HSE06 in our DFT code: both charges' relaxations, the points of both curves, and the searches for lower electronic states (168 atoms): 242 s on one H200.", "HSE06 relaxation of the perfect supercell, and band edges in the primitive cell, in our DFT code (168 atoms): 20 s on one H200.", "HSE06 electron–phonon couplings with the band edges in our DFT code (168 atoms): 95 s on one H200.", "DD-r²SCAN in our DFT code: both charges' relaxations, the points of both curves, and the searches for lower electronic states (168 atoms): 311 s on one H200.", "DD-r²SCAN relaxation of the perfect supercell, and band edges in the primitive cell, in our DFT code (168 atoms): 27 s on one H200.", "HISS in our DFT code: both charges' relaxations, the points of both curves, and the searches for lower electronic states (168 atoms): 294 s on one H200.", "HISS relaxation of the perfect supercell, and band edges in the primitive cell, in our DFT code (168 atoms): 41 s on one H200.", "r²SCAN in our DFT code: both charges' relaxations, the points of both curves, and the searches for lower electronic states (168 atoms): 1,603 s on 32 vCPUs (Intel Xeon).", "r²SCAN relaxation of the perfect supercell, and band edges in the primitive cell, in our DFT code (168 atoms): 18 s on 32 vCPUs (AMD EPYC)."]}